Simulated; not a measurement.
{"formula": "UCuGe", "space_group": "P-6m2", "property": "electric field gradients and quadrupole couplings", "method": {"name": "r²SCAN", "program": "dft", "known_error": "In our tests on 74 crystals, none a known magnet or with a U, 83 quadrupole couplings lay typically 10% from the measured ones, but small ones can be far off, and in four salts with nearly degenerate d orbitals Fe's Mössbauer splittings were mostly 1.6 to 3 times too large."}, "notes": ["The gradients are for atoms at rest. Vzz is the tensor's principal value of largest size. A coupling is the size of eQVzz/h, for the isotope's tabulated quadrupole moment Q (Stone, IAEA, INDC(NDS)-0833, 2021).", "Spin–orbit coupling is left out, which can move the gradients at and beside U. In our tests it moved some heavy elements' by next to nothing, and Bi's in Bi₂Se₃ by over half.", "The gradients are those of the magnetic state, whose order, uneven filling of the orbitals or slight distortion can give a site a gradient or an asymmetry that the structure's symmetry forbids. Where it makes a site's atoms differ, the largest is given. An NQR line leaves out the hyperfine field of that order, which would split it.", "The remaining notes are on the crystal's structure and ground state.", "A partly filled 5f shell has several states in r²SCAN, and a calculation can end in one that is up to 0.1 eV per atom above the lowest, with another gap and another ranking of the magnetic orders. In our tests, r²SCAN's volumes for metals with moments on uranium ran from 4% too small to 7% too large.", "DFT can miss strong correlation in the 5f bands of uranium, so the real states at the Fermi level may be quite different.", "r²SCAN can give a metal moments that are too large, or that the real one lacks, and can choose the wrong order."], "caution": "Some of these results are doubtful; see the notes after them.", "structure": {"cell": {"a": 4.167, "c": 3.965}, "sites": [["U", "1a", 0, 0, 0], ["Cu", "1d", "1/3", "2/3", 0.5], ["Ge", "1f", "2/3", "1/3", 0.5]], "relaxed_in": "r²SCAN", "starting_structure": "a calculated one from the Materials Project"}, "values": {"sites": {"U": {"Vzz_1e21_V_per_m2": null}, "Cu": {"Vzz_1e21_V_per_m2": 5.43, "asymmetry": 0.05, "Vzz_axis": "along c", "isotope": "63Cu", "quadrupole_coupling_size_MHz": 28.9, "highest_NQR_line_MHz": 14.4}, "Ge": {"Vzz_1e21_V_per_m2": -0.64, "asymmetry": 0.88, "isotope": "73Ge", "quadrupole_coupling_size_MHz": 3.02, "highest_NQR_line_MHz": 0.47}}}, "ground_state": {"method": "r²SCAN", "program": "dft", "energy_above_hull_meV_per_atom": 0, "magnetic_order": "ferromagnetic", "kind_of_order_is_decided_in_this_method": false}, "notes_on_the_results": {"notes": ["In 10²¹ V/m², Vzz comes out as −14.1 (asymmetry 0.11) at U. That isn't given as a value, since the f shell may be partly filled, and this calculation can't be relied on for which of its orbitals are filled.", "By Löwdin's projections, Cu's d orbitals hold 9.65 electrons, and dxy + dx²−y² − (dxz + dyz)/2 − dz² is −0.04, with z along the axis of Vzz. These counts move charge from anions to cations, so they compare only between sites with like neighbours, and to about 0.03 electron. A positive imbalance makes Vzz more positive, but uneven p orbitals, which aren't counted, often outweigh it.", "At Ge, a coarser mesh of k-points may change the gradient by up to a quarter, or by 0.04 × 10²¹ V/m² where it is small.", "Where the asymmetry is near 1, Vzz's sign and axis say little.", "The remaining notes are on the crystal's structure and ground state.", "The ground state's moments on uranium are the spins alone, without the orbital moments that spin–orbit coupling brings. The real moments on uranium, and their order, may be quite different, and in many such metals they vanish.", "The magnetic order is undecided, since the lowest states are too close to rank with confidence.", "A distortion to a lower symmetry strains the crystal by up to 0.7% and shifts atoms by up to 0.03 Å, which is averaged out in the structure that is given."]}, "run_times": {"this_property": ["r²SCAN single point with electric field gradients, 2 runs (12 atoms, spin-polarised): 4.0 min (360 k-points) and 6.5 min (840 k-points) on 16 vCPUs (AMD EPYC).", "r²SCAN single point (12 atoms, 1,088 k-points, spin-polarised): 9.9 min on 16 vCPUs (AMD EPYC).", "Together these used 5.4 vCPU-hours."]}}